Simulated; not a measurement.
{"material": "amorphous In₈₃Si₉Al₈ oxide", "family": "amorphous oxide semiconductors", "design": {"base": "In", "second": "Si", "second_percent": 9, "third": "Al", "third_percent": 8, "fourth": null, "fourth_percent": 0}, "nominal_atomic_percent": {"Al": 3.14, "In": 32.61, "O": 60.71, "Si": 3.54}, "method": "One cell of this glass, which learned potentials quenched from the melt and DFT then relaxed. One cell's values scatter about the glass's. Springs kept the hot anions from pairing. So fast a quench leaves more disorder than a real glass has, and the composition may really crystallise or unmix. VASP then calculated the cells in r²SCAN+rVV10 at one k-point, without spin. A cell counts as relaxed if no force is over 0.15 eV/Å. A learned potential proposes how the ions follow a strain or a field, and directions in which it slides are pinned. That can leave one cell's modulus a fifth too high. The moduli are Voigt's averages, an upper bound. Neighbours are counted within 1.32 times the cation's usual distance to its three nearest anions, and their means are over the cations. The mean bond length averages each kind of bond's median. The formation energy is from the elements' crystals and molecules, whose runs had their own cutoff and k-meshes, with no correction. The electrons' responses are plain r²SCAN's. ε∞ is from our DFT code, by perturbation theory on a 3×3×3 mesh, with the cells as VASP had relaxed them. The ions' part of κ is VASP's, with Born charges from a finite field at one k-point. The spectrum is VASP's, of independent electrons on a 3×3×3 mesh, with the empty bands raised by HSE06's shift. Tauc's line is fitted where α is 30,000 to 200,000 per cm, and no gap is given where it ends well below the cells' lowest transitions. The index is at 633 nm, from our DFT code's ε∞, with that spectrum's dispersion.", "check_against_measurements": {"summary": "Against measurements on dense films and bulk glasses of oxides and oxynitrides, this method's mean error, and its root-mean-square error in a change, were: density 1% low and 5% (45 cases); Young's modulus 18% low and 21% (29 cases); index 1% high and 3% (34 cases); dielectric constant κ 3% low and 37% (76 cases); Tauc gap 13% low and 23% (31 cases, and 1 with no value). Over amorphous materials of all sorts, they were 1% high and 2% for 50 bond lengths, and 1% high and 13% for 53 coordination numbers. No formation energy or thermal conductivity was compared. Those cases had ε∞ from VASP's finite field at one k-point, so the index and κ with our DFT code's ε∞ haven't been compared with measurements.", "properties": {"density": {"bar": "met", "least_change_taken_as_resolved": "12%"}, "Young's modulus": {"bar": "missed, with an error in a change of 21% (23% among films), against a bar of 11% and 64% for predicting no change", "least_change_taken_as_resolved": "26%"}, "refractive index": {"bar": "missed, with an error in a change of 4.1% among films, against a bar of 3.5% and 19% for predicting no change", "least_change_taken_as_resolved": "7%"}, "dielectric constant κ": {"bar": "missed, with an error in a change of 37% (45% among films), against a bar of 15% and 90% for predicting no change", "least_change_taken_as_resolved": "57%"}, "mean bond length": {"bar": "missed, with an error in a change of 2.7% among films, against a bar of 2% and 22% for predicting no change", "least_change_taken_as_resolved": "4%"}, "mean coordination number": {"bar": "missed, with an error in a change of 13% (15% among films), against a bar of 10% and 69% for predicting no change", "least_change_taken_as_resolved": "17%"}}}, "atoms_in_the_cell": {"Al": 4, "In": 32, "O": 60, "Si": 3}, "density_g_per_cm3": 6.39, "youngs_modulus_gpa": 121.855, "mean_coordination": 5.59, "mean_bond_length_angstrom": 2.11, "formation_energy_ev_per_atom": -2.047, "static_dielectric_constant": 15.746, "refractive_index": 2.102, "bulk_modulus_gpa": 126.472, "shear_modulus_gpa": 45.488, "electronic_dielectric_constant": 4.196, "hse06_gap_between_levels_at_gamma_ev": 2.519, "failures": [], "structure_from_the_learned_potential": {"cubic_cell_side_angstrom": 10.807, "positions_angstrom": {"Al": [[8.743, 6.537, 0.287], [7.735, 0.027, 3.22], [10.48, 4.922, 4.68], [0.743, 8.251, 0.083]], "In": [[2.357, 0.137, 5.817], [1.889, 2.562, 3.602], [5.098, 2.96, 0.37], [1.121, 7.916, 5.389], [2.429, 2.608, 8.728], [7.479, 5.448, 5.64], [3.172, 8.454, 2.493], [2.806, 8.631, 8.227], [7.744, 4.6, 8.838], [8.706, 9.46, 0.531], [5.346, 9.811, 0.242], [10.745, 10.593, 8.336], [4.75, 0.382, 3.159], [5.065, 0.237, 8.147], [7.65, 1.54, 9.512], [8.467, 9.537, 6.173], [0.282, 10.355, 3.343], [1.823, 5.543, 2.109], [6.517, 7.724, 8.651], [9.759, 7.456, 3.106], [10.386, 1.274, 0.792], [0.097, 2.471, 6.402], [2.997, 6.002, 9.929], [4.803, 3.649, 6.941], [6.463, 7.946, 3.116], [2.396, 0.432, 0.131], [4.793, 8.216, 5.778], [4.609, 5.087, 3.717], [10.763, 3.869, 9.804], [2.117, 5.242, 6.674], [10.154, 7.029, 8.247], [8.013, 2.206, 6.425]], "O": [[10.635, 3.866, 3.067], [0.002, 8.84, 1.756], [9.21, 0.195, 2.282], [5.184, 7.811, 1.141], [1.248, 0.988, 1.976], [3.074, 3.921, 2.643], [9.299, 3.69, 5.645], [5.968, 6.718, 4.856], [7.841, 6.364, 7.639], [6.476, 8.895, 6.937], [9.212, 0.297, 10.155], [7.034, 9.171, 10.038], [6.258, 3.89, 4.469], [6.899, 0.95, 7.596], [0.638, 6.325, 3.747], [1.48, 4.88, 0.116], [4.432, 7.367, 8.955], [3.732, 10.097, 9.54], [0.738, 1.163, 4.707], [4.619, 5.202, 0.295], [1.377, 1.18, 7.455], [0.886, 3.886, 7.933], [3.689, 10.303, 1.537], [6.179, 5.796, 2.313], [3.312, 6.59, 3.253], [8.03, 3.465, 2.574], [8.986, 5.964, 4.397], [7.009, 6.318, 10.559], [9.8, 7.837, 10.454], [9.417, 5.612, 1.602], [1.237, 9.406, 6.992], [7.613, 9.453, 4.274], [3.786, 4.634, 5.556], [9.642, 3.185, 0.673], [3.943, 9.901, 6.755], [3.306, 2.27, 10.598], [5.605, 2.363, 2.359], [8.132, 7.84, 1.764], [2.158, 7.457, 0.886], [1.146, 3.941, 5.222], [3.423, 4.573, 8.348], [6.475, 10.434, 2.063], [5.778, 0.931, 10.224], [9.469, 0.657, 6.613], [7.282, 1.48, 4.182], [2.94, 7.278, 6.396], [8.996, 2.879, 8.493], [3.999, 1.898, 7.512], [0.206, 6.267, 6.453], [4.808, 9.099, 3.837], [6.836, 3.399, 10.212], [1.342, 7.338, 9.205], [9.444, 5.524, 9.67], [0.962, 9.88, 10.16], [3.504, 1.327, 4.439], [0.767, 1.821, 9.958], [2.037, 9.378, 4.088], [9.417, 8.934, 7.901], [10.144, 8.892, 4.678], [6.801, 3.933, 7.034]], "Si": [[9.418, 4.056, 2.028], [6.797, 2.848, 3.37], [5.721, 6.271, 0.833]]}}, "structure_relaxed_by_dft": {"cubic_cell_side_angstrom": 10.784, "positions_angstrom": {"Al": [[8.723, 6.544, 0.292], [7.72, 0.002, 3.193], [10.479, 4.976, 4.731], [0.749, 8.221, 0.094]], "In": [[2.342, 0.173, 5.839], [1.865, 2.564, 3.623], [5.113, 2.942, 0.341], [1.115, 7.909, 5.385], [2.443, 2.592, 8.72], [7.47, 5.443, 5.626], [3.138, 8.426, 2.488], [2.765, 8.609, 8.233], [7.756, 4.6, 8.8], [8.629, 9.463, 0.487], [5.309, 9.799, 0.234], [10.686, 10.559, 8.319], [4.725, 0.368, 3.165], [5.081, 0.162, 8.086], [7.647, 1.554, 9.425], [8.439, 9.512, 6.152], [0.314, 10.341, 3.345], [1.803, 5.512, 2.122], [6.484, 7.696, 8.617], [9.752, 7.462, 3.095], [10.35, 1.276, 0.792], [0.061, 2.5, 6.454], [2.982, 5.962, 9.916], [4.815, 3.555, 6.927], [6.446, 7.899, 3.117], [2.377, 0.433, 0.138], [4.753, 8.192, 5.761], [4.591, 5.049, 3.718], [10.734, 3.861, 9.789], [2.15, 5.221, 6.668], [10.131, 7.0, 8.204], [7.961, 2.21, 6.294]], "O": [[10.663, 3.901, 3.067], [0.118, 8.788, 1.799], [9.188, 0.143, 2.236], [5.174, 7.795, 1.138], [1.236, 1.008, 1.992], [3.066, 3.898, 2.646], [9.267, 3.734, 5.636], [5.947, 6.696, 4.872], [7.839, 6.38, 7.606], [6.421, 8.953, 6.95], [9.2, 0.303, 10.089], [6.991, 9.157, 9.986], [6.251, 3.849, 4.486], [6.823, 1.06, 7.525], [0.656, 6.339, 3.762], [1.464, 4.848, 0.134], [4.409, 7.335, 8.925], [3.719, 10.072, 9.513], [0.706, 1.172, 4.729], [4.61, 5.176, 0.296], [1.337, 1.18, 7.47], [0.916, 3.912, 7.938], [3.662, 10.284, 1.544], [6.17, 5.773, 2.315], [3.308, 6.565, 3.251], [8.048, 3.499, 2.617], [8.96, 5.984, 4.373], [6.997, 6.31, 10.535], [9.776, 7.854, 10.456], [9.427, 5.626, 1.596], [1.2, 9.378, 6.992], [7.573, 9.42, 4.259], [3.797, 4.569, 5.555], [9.611, 3.184, 0.688], [3.893, 9.852, 6.728], [3.32, 2.249, 10.582], [5.617, 2.36, 2.339], [8.119, 7.844, 1.758], [2.187, 7.411, 0.843], [1.14, 3.93, 5.24], [3.473, 4.526, 8.347], [6.45, 10.433, 2.04], [5.793, 0.922, 10.167], [9.396, 0.654, 6.6], [7.31, 1.473, 4.155], [2.913, 7.239, 6.398], [9.048, 2.89, 8.46], [3.96, 1.817, 7.466], [0.179, 6.218, 6.398], [4.798, 9.066, 3.818], [6.841, 3.4, 10.157], [1.312, 7.279, 9.172], [9.431, 5.536, 9.656], [0.979, 9.834, 10.118], [3.498, 1.335, 4.44], [0.783, 1.823, 9.965], [2.06, 9.375, 4.117], [9.366, 8.895, 7.883], [10.113, 8.9, 4.672], [6.796, 3.939, 7.023]], "Si": [[9.431, 4.072, 2.041], [6.798, 2.846, 3.351], [5.705, 6.254, 0.831]]}}, "run_times": ["r²SCAN response to a field in our DFT code, 4 runs (99 to 102 atoms): 26 to 33 s each on one H100."]}